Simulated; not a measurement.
{"formula": "LaY3Cu2", "space_group": "P4/mmm", "property": "plasma frequency and Fermi velocity", "method": {"name": "r²SCAN", "program": "The DFT code and BoltzTraP2 26.3.1", "known_error": "In our tests on 28 metals, its plasma frequencies missed the measured ones by 13% in the median and were mostly too high, most of all in the magnets Fe and FeSn, at 1.7 and 2.6 times the measured."}, "notes": ["BoltzTraP2 interpolated the bands from 330 irreducible k-points. The sums over the Fermi surface are at 300 K, without spin–orbit coupling. The plasma frequency is Drude's, unscreened. All electrons are taken to have one mean free path λ, which isn't calculated. Correlations that make electrons heavier are left out."], "values": {"plasma_frequency_eV": 3.91, "rms_fermi_velocity_1e5_m_per_s": 3.95, "resistivity_times_mean_free_path_1e-16_ohm_m2": 13.4, "lowest_plasma_frequency_eV": 2.66, "highest_plasma_frequency_eV": 4.41, "resistivity_times_mean_free_path_along_best_axis_1e-16_ohm_m2": 10.6, "resistivity_times_mean_free_path_along_worst_axis_1e-16_ohm_m2": 28.3}, "structure": {"cell": {"a": 3.494, "c": 12.604}, "sites": [["La", "1a", 0, 0, 0], ["Y", "1d", 0.5, 0.5, 0.5], ["Y", "2h", 0.5, 0.5, 0.2308], ["Cu", "2g", 0, 0, 0.3606]], "relaxed_in": "r²SCAN", "starting_structure": "a calculated one from the Alexandria database"}, "ground_state": {"method": "r²SCAN", "program": "dft", "energy_above_hull_meV_per_atom": 37, "magnetic_order": "none"}, "notes_on_the_results": {"notes": ["The plasma frequency is 4.41 eV in the ab plane and 2.66 along c, with a root mean square of 3.91. On their own k-mesh, these sums have 0.96 states per eV and atom at the Fermi level.", "The resistivity times λ is 10.6 × 10⁻¹⁶ Ω m² in the ab plane and 28.3 along c, with a harmonic mean of 13.4."]}, "run_times": {"this_property": ["r²SCAN single point with band energies, 2 runs (6 atoms, 288 k-points): 12 s (bands at 63 k-points) and 20 s (bands at 140 k-points) on 4 vCPUs (AMD EPYC).", "r²SCAN single point with band energies, 3 runs (6 atoms, 288 k-points): from 8 s (bands at 330 k-points) to 13 s (bands at 320 k-points) on 16 vCPUs (AMD EPYC), summing to 34 s.", "BoltzTraP2, band interpolation and Boltzmann transport, 3 runs (6 atoms, 6 bands): from 4 s (63 irreducible k-points) to 4 s (330 irreducible k-points) on 4 vCPUs (AMD EPYC), summing to 12 s.", "Together these used 12 vCPU-minutes."]}}